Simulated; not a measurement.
{"formula": "La2MnIr4Si3", "space_group": "P-4m2", "property": "electric field gradients and quadrupole couplings", "method": {"name": "r²SCAN", "program": "dft", "known_error": "These runs use the DFT code's usual PAW data, as the ground state did."}, "notes": ["The gradients are for atoms at rest. Vzz is the tensor's principal value of largest size. A coupling is the size of eQVzz/h, for the isotope's tabulated quadrupole moment Q (Stone, IAEA, INDC(NDS)-0833, 2021). A site's number counts its element's sites in the structure's order.", "Spin–orbit coupling is left out, which can move the gradients at and beside Ir. In our tests it moved some heavy elements' by next to nothing, and Bi's in Bi₂Se₃ by over half.", "The gradients are those of the magnetic state, whose order, uneven filling of the orbitals or slight distortion can give a site a gradient or an asymmetry that the structure's symmetry forbids. Where it makes a site's atoms differ, the largest is given. An NQR line leaves out the hyperfine field of that order, which would split it.", "The remaining notes are on the crystal's structure and ground state.", "r²SCAN can give a metal moments that are too large, or that the real one lacks, and can choose the wrong order."], "caution": "Some of these results are doubtful; see the notes after them.", "structure": {"cell": {"a": 4.177, "c": 10.203}, "sites": [["La", "2g", 0, 0.5, 0.2488], ["Mn", "1a", 0, 0, 0], ["Ir", "1c", 0.5, 0.5, 0.5], ["Ir", "1d", 0, 0, 0.5], ["Ir", "2g", 0, 0.5, 0.866], ["Si", "1b", 0.5, 0.5, 0], ["Si", "2g", 0, 0.5, 0.6242]], "relaxed_in": "r²SCAN", "starting_structure": "a calculated one from the Alexandria database"}, "values": {"sites": {"La": {"Vzz_1e21_V_per_m2": -5.03, "asymmetry": 0.79, "isotope": "139La", "quadrupole_coupling_size_MHz": 25.0, "highest_NQR_line_MHz": 5.01}, "Mn": {"Vzz_1e21_V_per_m2": 2.73, "asymmetry": 0.0, "isotope": "55Mn", "quadrupole_coupling_size_MHz": 21.8, "highest_NQR_line_MHz": 6.53}, "Ir1": {"Vzz_1e21_V_per_m2": 9.35, "asymmetry": 0.0, "Vzz_axis": "along c", "isotope": "191Ir", "quadrupole_coupling_size_MHz": 184, "highest_NQR_line_MHz": 92.2}, "Ir2": {"Vzz_1e21_V_per_m2": 4.57, "asymmetry": 0.0, "Vzz_axis": "along c", "isotope": "191Ir", "quadrupole_coupling_size_MHz": 90.2, "highest_NQR_line_MHz": 45.1}, "Ir3": {"Vzz_1e21_V_per_m2": 27.9, "asymmetry": 0.29, "Vzz_axis": "at right angles to c", "isotope": "191Ir", "quadrupole_coupling_size_MHz": 550, "highest_NQR_line_MHz": 279}, "Si1": {"Vzz_1e21_V_per_m2": -1.53, "asymmetry": 0.0}, "Si2": {"Vzz_1e21_V_per_m2": -1.76, "asymmetry": 0.01}}}, "ground_state": {"method": "r²SCAN", "program": "dft", "energy_above_hull_meV_per_atom": 0, "magnetic_order": "antiferromagnetic"}, "notes_on_the_results": {"notes": ["By Löwdin's projections in the DFT code, Ir1's d orbitals hold 8.07 electrons, and dxy + dx²−y² − (dxz + dyz)/2 − dz² is −0.21, with z along the axis of Vzz; Ir2's d orbitals hold 8.07 electrons, and dxy + dx²−y² − (dxz + dyz)/2 − dz² is −0.19, with z along the axis of Vzz; Ir3's d orbitals hold 8.16 electrons, and dxy + dx²−y² − (dxz + dyz)/2 − dz² is −0.07, with z along the axis of Vzz. These counts move charge from anions to cations, so they compare only between sites with like neighbours, and to about 0.03 electron. A positive imbalance makes Vzz more positive, but uneven p orbitals, which aren't counted, often outweigh it.", "The gradient at Ir1, Ir2 and Ir3 is less sure than the known error says.", "At La, Mn, Si1 and Si2, a coarser mesh of k-points may change the gradient by up to a quarter, or by 0.04 × 10²¹ V/m² where it is small."]}, "run_times": {"this_property": ["r²SCAN single point with electric field gradients (20 atoms, 512 k-points, spin-polarised): 93 s on 16 vCPUs (Intel Xeon).", "r²SCAN single point with electric field gradients on a coarser k-mesh as a check (20 atoms, 243 k-points, spin-polarised): 6.3 min on 4 vCPUs (Intel Xeon).", "r²SCAN single point (20 atoms, 243 k-points, spin-polarised): 74 s on 16 vCPUs (AMD EPYC).", "Together these used 70 vCPU-minutes."]}}